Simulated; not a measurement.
{"formula": "Ba3(PO4)2", "space_group": "R-3m", "property": "Seebeck coefficient against doping and temperature", "of": {"carriers": "electrons"}, "method": {"name": "Boltzmann equation at a constant relaxation time, on HSE06's bands with spin–orbit coupling, as our own script fitted them to its levels and r²SCAN's", "program": "The DFT code and BoltzTraP2 26.3.1"}, "notes": ["BoltzTraP2 interpolated the bands from 79 k-points that symmetry leaves distinct, and misses further points near the edges by about 1 meV.", "Each mass is that of one parabolic band with as many electrons and the same conductivity or Seebeck coefficient.", "The values without an axis are for grains of all orientations side by side.", "While one sign of carrier conducts, the coefficient depends on how the relaxation time changes with energy, and not on its length. The second set of values has scattering in proportion to the density of states, which in doped crystals missed measurements by more, nearly always falling short, and sometimes had the wrong sign.", "Doping only moves the Fermi level in the static crystal's bands, which is crude at 10²¹ per cm³. Phonon drag and polarons are left out, and whether the crystal can be so doped or so heated isn't calculated.", "The remaining notes are on the crystal's structure and ground state.", "The gap in r²SCAN is typically 20 to 30% too narrow, by our tests."], "caution": "Some of these results are doubtful; see the notes after them.", "structure": {"cell": {"a": 5.613, "c": 21.063}, "sites": [["Ba", "3a", 0, 0, 0], ["Ba", "6c", 0, 0, 0.2088], ["P", "6c", 0, 0, 0.4075], ["O", "6c", 0, 0, 0.3345], ["O", "18h", 0.1501, 0.8499, 0.5674]], "relaxed_in": "r²SCAN", "starting_structure": "a measured one from the Crystallography Open Database"}, "values": {"net_doping_per_cm3": [1e+18, 1e+19, 1e+20, 1e+21], "seebeck_coefficient_microvolt_per_K": {"300 K": [-619, -421, -225, -70], "600 K": [-698, -500, -303, -123], "900 K": [-746, -547, -350, -162]}, "seebeck_coefficient_with_scattering_by_density_of_states_microvolt_per_K": {"300 K": [-598, -400, -207, -43], "600 K": [-664, -466, -268, -86], "900 K": [-703, -505, -307, -118]}, "seebeck_coefficient_by_axis_microvolt_per_K": {"a": {"300 K": [-619, -421, -226, -76], "600 K": [-705, -507, -311, -133], "900 K": [-758, -560, -363, -177]}, "c": {"300 K": [-619, -420, -223, -63], "600 K": [-688, -490, -292, -109], "900 K": [-727, -529, -331, -139]}}, "conductivity_over_relaxation_time_1e18_per_ohm_m_s": {"300 K": [0.022, 0.22, 2.2, 21], "600 K": [0.021, 0.21, 2.1, 20], "900 K": [0.02, 0.2, 2.0, 19]}, "conductivity_over_relaxation_time_by_axis_1e18_per_ohm_m_s": {"a": {"300 K": [0.018, 0.18, 1.8, 18], "600 K": [0.018, 0.18, 1.8, 18], "900 K": [0.017, 0.17, 1.7, 17]}, "c": {"300 K": [0.03, 0.3, 2.9, 26], "600 K": [0.027, 0.27, 2.7, 24], "900 K": [0.024, 0.24, 2.4, 21]}}, "fermi_level_above_the_conduction_band_bottom_eV": {"300 K": [-0.13, -0.07, 0.0, 0.13], "600 K": [-0.3, -0.18, -0.06, 0.11], "900 K": [-0.5, -0.32, -0.14, 0.08]}, "conductivity_mass_in_electron_masses": {"300 K": [1.3, 1.3, 1.3, 1.4], "600 K": [1.4, 1.4, 1.4, 1.4], "900 K": [1.4, 1.4, 1.4, 1.5]}, "seebeck_mass_in_electron_masses": {"300 K": [2.6, 2.6, 2.6, 2.4], "600 K": [2.4, 2.4, 2.4, 2.3], "900 K": [2.4, 2.4, 2.3, 2.3]}, "highest_power_factor_over_relaxation_time_1e10_W_per_m_K2_s": {"300 K": 12, "600 K": 31, "900 K": 49}, "doping_at_that_power_factor_per_cm3": {"300 K": 2e+20, "600 K": 7e+20, "900 K": 1e+21}, "seebeck_coefficient_at_that_power_factor_microvolt_per_K": {"300 K": -160, "600 K": -147, "900 K": -162}, "gap_of_these_bands_eV": 6.98}, "ground_state": {"method": "r²SCAN", "program": "dft", "energy_above_hull_meV_per_atom": 0, "magnetic_order": "none"}, "notes_on_the_results": {"notes": ["The bands are r²SCAN's, corrected by a fit to HSE06's own levels at 41 k-points. Near the edges the fit misses a point that is left out of it by about 2 meV, on average.", "The bands have a gap of 6.98 eV, against a gap of 5.93 eV in r²SCAN with spin–orbit coupling.", "Within 0.3 eV of their bottom, the conduction bands have minima at a point near k = (0, 0.15, 1.49) (one valley) and at the zone-boundary point k = (0, 0, 1.5) (one valley, 0.10 eV higher). Here k is in the reciprocal axes of the conventional cell. Valleys with a barrier of under 15 meV between them count as one.", "The highest power factor is sought among the dopings of 10¹⁷ to 10²¹ per cm³ that give the coefficient the carriers' own sign, and leave the Fermi level within 0.5 eV of the gap. At 900 K it is still rising at one of those limits."], "on_the_method": {"known_error": "In our only tests with gaps over 1 eV in r²SCAN, on three oxides and TiCoSb, whose gaps reach 2.2 eV, it fell short of all 14 measured coefficients, typically by a third."}}, "run_times": {"this_property": ["r²SCAN+SOC single point with band energies, 5 runs (13 atoms, 4×4×4 k-mesh): from 6 s (bands at 5 k-points) to 20 s (bands at 58 k-points) on 16 vCPUs (AMD EPYC), summing to 54 s.", "Gaussian-process model of a hybrid's correction to the bands, 3 runs: 1 to 2 s each on 4 vCPUs (AMD EPYC), summing to 4 s.", "HSE06+SOC single point with band energies, 2 runs (13 atoms, 25 k-points, light settings): 98 s (bands at 20 k-points) and 3.4 min (bands at 16 k-points) on 16 vCPUs.", "BoltzTraP2, band interpolation and Boltzmann transport (13 atoms, 13 bands, 79 irreducible k-points): 5 s on 4 vCPUs (AMD EPYC).", "BoltzTraP2, band interpolation and search for valleys (13 atoms, 13 bands, 79 irreducible k-points): 3 s on 4 vCPUs (AMD EPYC).", "Together these used 95 vCPU-minutes."]}}